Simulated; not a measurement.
{"film": "amorphous In–Ga–Zn oxide (In:Ga:Zn = 3:2:1)", "defect": "one added H", "method": "Plane-wave PAW DFT in VASP 6.6.1, with the potentials In_d, Ga_d_GW, Zn, O and H, at 450 eV, in a periodic amorphous cell of about 72 metal atoms, made self-consistent at the one k-point (¼, ¼, ¼). Each run begins with a rough one in PBEsol, which in a charged cell gives a BRMIX warning, as it starts from neutral atoms. Every run is a single point at a structure that r²SCAN relaxed in our DFT code, in a cell that a learned potential had quenched. A defect's structure is a minimum from a search about one site. It needn't be the lowest there, nor its charge the stable one. The cell has one defect for about 100 O, and a uniform background cancels any charge. Its O are matched to the perfect film's by the least movement, which also names any vacant site, and a distance from the defect is from the nearest of that site and its H. r²SCAN and LAK are meta-GGAs, and HSE06 is a screened hybrid. A quadrupole coupling, as NMR sees it, is C_Q = eQV_zz/h, where V_zz is the largest principal value in size of the electric field gradient at the nucleus, with the atoms at rest and no spin. η is that tensor's asymmetry, from 0 to 1, and near 1 the sign of C_Q means little. Q is 2.85783 for ²H, −25.58 for ¹⁷O, 772 for ¹¹⁵In, 107 for ⁷¹Ga and 122 for ⁶⁷Zn, in mb (Pyykkö, Mol. Phys. 116, 1328, 2018), the last good to 8%. The cores are frozen, so their polarisation is left out. The atoms described are any H, any hydroxyl's O, the nearest metal to any H on metal and, where electrons are trapped, the nearby metal or pair of metals whose spheres gain most s electrons in r²SCAN. Beside an H, those must also match the metals that hold the electrons in our DFT code. If that leaves no O or no metal, the most changed one is added, which is that within 4 Å whose 1s level the defect moves most, up or down. In, Ga and Zn count as bonded to O within 2.65, 2.35 and 2.5 Å, and to H within 2.45, 2.2 and 2.25, and H to O within 1.3.", "film's_making": "The film is modelled by 8 cubic, periodic and stoichiometric cells of 174 atoms, with no surface and no hydrogen of their own. A learned potential cooled each from a melt, at 10 K/ps from 1,900 to 700 K, at no pressure. r²SCAN relaxed the cells to zero pressure, though a cube keeps a shear stress of about 1 GPa, and aged them: it put a vacancy (neutral, and +2) or a proton at each O, or a hydride beside each metal atom, relaxed, undid that and relaxed again, and kept any form that was over 0.04 eV lower with no O–O or metal–metal bond. A wider search can still find lower ones. A sputtered or ALD film isn't made so, and its structure may differ.", "known_errors": "Against PySCF's r²SCAN with all electrons in 11 small molecules, the gradients at In, Ga and Zn were on average 10 to 12% too small with the usual potentials, and 2 to 4% with semicore ones, which free the next s and p shells. With either they were about 4% too small at O, and 3% too large at H. In four cells of amorphous InGaZnO₄, semicore potentials raised In's by 10%, Ga's by 9% and Zn's by 4%. No value here is corrected for that. In five defects' cells with the usual potentials, a cutoff of 600 eV or four k-points moved an element's in r²SCAN by under 1% on average. No larger cell was tried, and no second code has repeated a film.", "lab_check": "Against seven measured couplings of Zn, Ga and O in crystalline oxides and hydroxides, r²SCAN's median miss was 20%, which misses our bar of 15%, LAK's 20% and HSE06's 18%. r²SCAN's were 20 to 26% too small at three Ga, 43% at the one Zn, and up to 17% too large at three O. With semicore potentials, which we tried afterwards, its median miss was 18%. We found none at In or H, or in a film.", "series": "Quadrupole couplings: added H atoms in amorphous In–Ga–Zn oxide (In:Ga:Zn = 3:2:1)", "cell": {"name": "cell 2, site 109", "atoms_with_no_defect": "In36 Ga24 Zn12 O102", "side_Å": 13.08, "film's_density_g/cm³": 6.15}, "charge": "+1", "hydrogen_is": "a hydroxyl", "atoms_within_4_Å_of_the_defect_or_described_below,_by_their_numbers_in_this_cell,_xyz_in_Å": "H 174: 0.00 0.00 0.00; O 127: 0.24 0.53 0.79; O 136: -1.06 -1.18 -1.03; Ga 37: -1.27 1.92 0.81; In 26: -0.66 -0.83 2.35; Zn 68: 2.54 -0.55 -0.51; O 109: -2.29 0.30 1.47; O 153: -2.04 1.58 -0.93; O 156: 1.52 -1.97 -1.25; Ga 41: 0.19 -1.46 -2.41; O 78: 2.33 1.34 -1.05; In 21: -2.98 -0.34 -0.57; O 133: 0.08 -2.70 1.49; In 14: 1.84 2.50 0.59; In 35: -1.38 -3.02 -0.07; O 110: -0.06 3.32 0.22; O 128: 2.91 -0.95 1.32; O 142: 0.82 -0.02 -3.41; O 126: -0.72 2.26 2.70; In 18: 1.26 2.01 -2.97; O 92: 0.70 -0.13 3.84; O 147: 2.26 1.94 2.58; Ga 50: -2.20 1.76 -2.77", "nuclei": [{"nucleus": "²H of atom 174", "is": "a hydroxyl's H", "neighbours_(and_how_many_O_each_metal_has)": "nearest O at 0.984 and 1.89 Å; its O has Ga at 2.05 Å (6 O), In at 2.26 Å (5 O), In at 2.54 Å (5 O)", "C_Q_MHz": {"r²SCAN": 0.241, "LAK": 0.24, "HSE06": 0.243}, "η": {"r²SCAN": 0.01, "LAK": 0.01, "HSE06": 0.01}}, {"nucleus": "¹⁷O of atom 127", "is": "a hydroxyl's O", "neighbours_(and_how_many_O_each_metal_has)": "Ga at 2.05 Å (6 O), In at 2.26 Å (5 O), In at 2.54 Å (5 O); H at 0.984 Å", "from_the_defect_Å": 0.98, "in_the_perfect_film": "Ga at 2.00 Å (6 O), Zn at 2.02 Å (4 O), In at 2.19 Å (5 O), In at 2.35 Å (5 O)", "moved_from_there_Å": 0.19, "in_the_perfect_film_in_r²SCAN": {"C_Q_MHz": 3.99, "η": 0.35}, "C_Q_MHz": {"r²SCAN": -5.21, "LAK": -5.52, "HSE06": -5.19}, "η": {"r²SCAN": 0.58, "LAK": 0.53, "HSE06": 0.59}}, {"nucleus": "⁷¹Ga of atom 41", "is": "the most changed metal within 4 Å", "neighbours": "O at 1.79, 1.84, 1.87 and 1.87 Å; nearest metal Ga at 3.08 Å", "from_the_defect_Å": 2.82, "in_the_perfect_film": "O at 1.79, 1.84, 1.86 and 1.86 Å; nearest metal Zn at 2.98 Å", "moved_from_there_Å": 0.05, "in_the_perfect_film_in_r²SCAN": {"C_Q_MHz": 13.5, "η": 0.96}, "C_Q_MHz": {"r²SCAN": -14.0, "LAK": -14.0, "HSE06": -14.6}, "η": {"r²SCAN": 0.93, "LAK": 0.93, "HSE06": 0.91}}], "other_atoms_within_4_Å": {"columns": "the atom (and its neighbours), its distance from the defect in Å, C_Q in MHz in the perfect film in r²SCAN, the same here in r²SCAN, LAK and HSE06, and η here in r²SCAN", "rows": ["O 136 (In2Ga) 1.89 5.23 4.02 3.68 4.24 0.67", "Ga 37 (6 O) 2.44 7.0 6.4 6.7 6.8 0.39", "In 26 (5 O) 2.58 -178 -146 -144 -155 0.95", "Zn 68 (4 O) 2.64 17.8 20.6 21.0 21.2 0.10", "O 109 (In3Ga) 2.74 -2.36 -2.45 -2.24 -2.63 0.23", "O 153 (InGa2) 2.74 -4.66 -4.69 -4.48 -4.86 0.52", "O 156 (Ga2Zn) 2.79 4.87 4.25 4.00 4.37 0.26", "O 78 (In3Zn) 2.89 1.76 1.43 1.37 1.54 0.48", "In 21 (6 O) 3.05 -121 -148 -146 -157 0.20", "O 133 (In3Zn) 3.08 3.97 3.78 3.58 3.95 0.29", "In 14 (5 O) 3.16 82 118 118 124 0.72", "In 35 (5 O) 3.32 -214 -203 -200 -216 0.49", "O 110 (In3Ga) 3.33 1.93 -2.18 -2.09 -2.26 0.83", "O 128 (In2Zn) 3.33 5.07 5.77 5.29 6.03 0.45", "O 142 (In3Ga) 3.51 -2.99 -2.91 -2.72 -3.04 0.34", "O 126 (Ga2Zn) 3.59 4.02 4.27 4.00 4.44 0.81", "In 18 (6 O) 3.80 -236 -257 -256 -271 0.85", "O 92 (In2Ga) 3.90 4.59 4.75 4.43 5.01 0.23", "O 147 (In3Ga) 3.94 2.27 2.53 2.42 2.59 0.86", "Ga 50 (5 O) 3.95 -13.4 -12.2 -12.4 -12.8 0.54"]}, "run_times": ["r²SCAN ground state, with core levels and field gradients, in VASP, 2 runs (174 to 175 atoms): 658 to 671 s each on 16 vCPUs (AMD EPYC, Intel Xeon).", "LAK ground state, with core levels and field gradients, in VASP (175 atoms): 1,023 s on 16 vCPUs (AMD EPYC).", "HSE06 ground state, with core levels and field gradients, in VASP (175 atoms): 2,782 s on 16 vCPUs (AMD EPYC)."]}